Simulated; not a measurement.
{"formula": "C14H16N2O2S", "space_group": "P-1", "property": "band gap", "method": {"name": "HSE06, without phonons or spin–orbit coupling, but for the values that name the coupling", "program": "dft", "known_error": ""}, "notes": ["HSE06's band edges were sought on its k-mesh, at points where the ground state's bands lie at or near their edges, and where its own levels pointed to a narrower gap. So a place that symmetry doesn't fix is usually taken from those bands, and is only rough.", "Coordinates of k are in the reciprocal axes of the conventional cell."], "structure": {"cell": {"a": 7.231, "b": 9.194, "c": 10.946, "alpha": 67.81, "beta": 89.51, "gamma": 69.67}, "sites": [["C", "2i", 0.0022, 0.215, 0.0857], ["C", "2i", 0.061, 0.2033, 0.9673], ["C", "2i", 0.0962, 0.083, 0.2074], ["C", "2i", 0.1811, 0.551, 0.6944], ["C", "2i", 0.2148, 0.0594, 0.9712], ["C", "2i", 0.2507, 0.9373, 0.212], ["C", "2i", 0.3092, 0.9274, 0.093], ["C", "2i", 0.3283, 0.1858, 0.5982], ["C", "2i", 0.3238, 0.4073, 0.6685], ["C", "2i", 0.3497, 0.3477, 0.2157], ["C", "2i", 0.3538, 0.7941, 0.347], ["C", "2i", 0.3636, 0.5401, 0.3101], ["C", "2i", 0.4673, 0.2732, 0.1252], ["C", "2i", 0.4773, 0.6325, 0.3338], ["H", "2i", -0.0147, 0.3043, 0.8721], ["H", "2i", 0.0493, 0.0923, 0.2994], ["H", "2i", 0.1198, 0.6736, 0.917], ["H", "2i", 0.0306, 0.5851, 0.6491], ["H", "2i", 0.1821, 0.5124, 0.8022], ["H", "2i", 0.0865, 0.338, 0.6464], ["H", "2i", 0.197, 0.4313, 0.1694], ["H", "2i", 0.238, 0.7742, 0.409], ["H", "2i", 0.2224, 0.6613, 0.6579], ["H", "2i", 0.26, 0.0486, 0.8794], ["H", "2i", 0.3436, 0.2508, 0.3102], ["H", "2i", 0.3999, 0.1949, 0.1033], ["H", "2i", 0.3796, 0.8058, 0.8269], ["H", "2i", 0.4285, 0.8153, 0.0947], ["H", "2i", 0.4106, 0.9284, 0.4555], ["H", "2i", 0.4695, 0.3727, 0.0312], ["O", "2i", 0.1977, 0.5535, 0.3428], ["O", "2i", 0.4514, 0.4453, 0.2431], ["N", "2i", 0.2363, 0.3055, 0.6468], ["N", "2i", 0.4809, 0.8428, 0.4152], ["S", "2i", 0.1986, 0.0872, 0.5554]], "relaxed_in": "r²SCAN+rVV10", "starting_structure": "a measured one from the Crystallography Open Database"}, "values": {"band_gap_eV": 3.77, "gap_type": "indirect", "valence_top_at": "near k = (0.43, 0.53, −0.08)", "conduction_bottom_at": "zone-boundary point k = (0, 0, 0.5)", "least_direct_gap_eV": 3.85, "least_direct_gap_at": "near k = (0.2, 0.13, 0.5)", "band_gap_with_spin_orbit_eV": 3.77}, "ground_state": {"method": "r²SCAN+rVV10", "program": "dft", "energy_above_hull_meV_per_atom": 163, "band_gap_eV": 2.98, "magnetic_order": "none"}, "notes_on_the_results": {"notes": ["Spin–orbit coupling doesn't change the gap in r²SCAN on this structure, and so is taken not to change HSE06's.", "The remaining notes are on the crystal's structure and ground state.", "Its volume ends 8% smaller than in the measured structure from which it began. The calculation leaves out thermal and zero-point expansion."]}, "run_times": {"this_property": ["HSE06 single point with band energies (70 atoms, 18 k-points, bands at 8 k-points): 51 s on 32 vCPUs (Intel Xeon).", "r²SCAN single point, 2 runs (70 atoms): 17 s (24 k-points) and 36 s (64 k-points) on 16 vCPUs (Intel Xeon).", "r²SCAN single point with band energies, 2 runs (70 atoms, 24 k-points): 24 s (bands at 53 k-points) and 42 s (bands at 93 k-points) on 16 vCPUs (Intel Xeon).", "r²SCAN+SOC single point with band energies (70 atoms, 24 k-points, with a search for the band edges over many further k-points): 48 s on 16 vCPUs (Intel Xeon).", "Together these used 72 vCPU-minutes.", "Of these, the runs added for a study of the band edges with spin–orbit coupling (methods run: r²SCAN, r²SCAN+SOC) used 45 vCPU-minutes.", "A calculation may also rest on runs that weren't added for it."]}}